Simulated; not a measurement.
{"formula": "Cs3Pb2SnCl9", "space_group": "P-3m1", "property": "orbital make-up of the electronic states", "method": {"name": "r²SCAN+rVV10, with Löwdin's projections of the states", "program": "our DFT code", "known_error": "In our tests on 61 crystals, our DFT code and VASP agreed within 0.05 eV on a centre and 1 point on a share nine times in ten, but another choice of orbitals often changes a share by 10 to 60% of itself, and typically moves a centre by 0.1 eV, or by 0.3 for an early metal's d and 0.7 for a metal's p."}, "notes": ["Our DFT code projects the states on free atoms' orbitals, made orthogonal by Löwdin's method, and our own script averages over energy, so counts and shares are approximate.", "A shell's centre is the mean energy of the middle 80% of its filled states, over all its element's atoms, and its marks are the means around their 10% and 90% points. Its count includes its share of the bonds, so a formally empty shell has one too.", "Energies are from the valence-band top, and states are counted down to −17 eV. A shell may have gaps between its marks, so its centre is a mean and needn't be a level. Weight in a distant band can pull a mark far out, and the centre too.", "The shares of the highest filled and the lowest empty state are means over any states that are degenerate with them. Those within 0.3 eV can differ, since a flatter band nearby can outweigh that state.", "The rest of the states lies in shells that aren't named, such as most elements' outer s, or in no orbital, as between the atoms. Most metals' empty p shells aren't projected on, so their neighbours' counts and shares take in part of that weight.", "The empty d shell of Cs isn't projected on, so the other atoms' shares take in part of that weight.", "These states are calculated without spin–orbit coupling, which would split Cs 5p, Pb 6p and Sn 5p, and could mix or swap the make-up of the band edges.", "The remaining notes are on the crystal's structure and ground state.", "Without spin–orbit coupling, the gap in r²SCAN+rVV10 of a compound of Pb, Bi or Po can be far wider than the real one, as it is in PbTe and Bi₂Te₃.", "With spin–orbit coupling a gap in r²SCAN+rVV10 is usually too narrow, so it needn't be nearer the real one than the gap without."], "structure": {"cell": {"a": 7.91, "c": 9.687}, "sites": [["Cs", "1a", 0, 0, 0], ["Cs", "2d", "1/3", "2/3", 0.3334], ["Pb", "2d", "1/3", "2/3", 0.8305], ["Sn", "1b", 0, 0, 0.5], ["Cl", "3e", 0.5, 0, 0], ["Cl", "6i", 0.1646, 0.8354, 0.6641]], "relaxed_in": "r²SCAN+rVV10", "starting_structure": "a calculated one from the Alexandria database"}, "values": {"filled_shells": {"Cs 5p": {"electrons_per_atom": 6.0, "centre_eV": -8.87, "lower_mark_eV": -8.9, "upper_mark_eV": -8.8}, "Pb 6s": {"electrons_per_atom": 1.9, "centre_eV": -7.47, "lower_mark_eV": -10.2, "upper_mark_eV": -2.1}, "Pb 6p": {"electrons_per_atom": 1.3, "centre_eV": null, "lower_mark_eV": null, "upper_mark_eV": -2.7}, "Sn 5s": {"electrons_per_atom": 1.9, "centre_eV": -5.4, "lower_mark_eV": -9.6, "upper_mark_eV": -1.0}, "Sn 5p": {"electrons_per_atom": 1.4, "centre_eV": null, "lower_mark_eV": null, "upper_mark_eV": -3.3}, "Cl 3p": {"electrons_per_atom": 5.6, "centre_eV": -3.61, "lower_mark_eV": -5.2, "upper_mark_eV": -2.8}}, "shares_within_0.3_eV_of_the_valence_band_top_percent": {"Cl 3p": 54, "Sn 5s": 21, "Pb 6s": 16, "Pb 6p": 5, "Sn 5p": 1, "the rest": 2}, "shares_within_0.3_eV_of_the_conduction_band_bottom_percent": {"Pb 6p": 56, "Sn 5p": 27, "Cl 3p": 3, "the rest": 14}, "shares_of_the_highest_filled_state_percent": {"Cl 3p": 59, "Sn 5s": 22, "Pb 6s": 18, "the rest": 1}, "shares_of_the_lowest_empty_state_percent": {"Pb 6p": 58, "Sn 5p": 28, "the rest": 14}}, "ground_state": {"method": "r²SCAN+rVV10", "program": "our DFT code", "energy_above_hull_meV_per_atom": 28, "magnetic_order": "none"}, "notes_on_the_results": {"notes": ["Part of Pb 6p lies far down, among the s bands, which pull its lower mark down to −15.9 eV, and can pull its centre too, which comes out at −6.60 eV, so neither is given as a value.", "Part of Sn 5p lies far down, among the s bands, which pull its lower mark down to −15.9 eV, and can pull its centre too, which comes out at −6.67 eV, so neither is given as a value.", "The highest energy at which Cs 5p holds most of the states is −8.81 eV, with no empty range between that and the next filled states."]}, "run_times": {"this_property": ["Our DFT code, r²SCAN+rVV10 single point with density of states (15 atoms, 48 k-points, 384-point k-mesh for the density of states): 31 s on 16 vCPUs (Intel Xeon)."]}}